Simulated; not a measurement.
{"formula": "Ti3AgC", "space_group": "Pm-3m", "property": "relaxed structure and formation energy", "method": {"name": "r²SCAN", "program": "dft", "known_error": "On alloys and other crystals with few anions or none in our tests, it missed measured formation enthalpies by 0.05 eV per atom and volumes by 1.5% on average. Its competing phases and elements may have used any of our builds. Put on one zero, their energies agreed within 0.13 meV per atom in nine of ten, but about one magnetic run in fifty ended in another state."}, "notes": ["A learned potential took the relaxation's first steps, and DFT finished it. No distortion of lower symmetry was looked for, except any that an order of spins or orbitals brings, so the crystal may be unstable against one.", "The hull is built from a list of measured and predicted phases of these elements, in the same method. Most of those were relaxed by a learned potential and then loosely by DFT, which in a few left the potential's cell as it was.", "In our tests the cohesive energies of 22 transition metals missed by 0.4 eV per atom on average, and a compound carries its elements' errors in proportion.", "The states at the Fermi level are averaged over about 0.1 eV.", "The formation energy is relative to ω-Ti (lower in r²SCAN than its usual form), fcc Ag and graphite.", "Our list of phases has no other structure of this formula, so none was compared."], "structure": {"cell": {"a": 4.186}, "sites": [["Ti", "3c", 0, 0.5, 0.5], ["Ag", "1a", 0, 0, 0], ["C", "1b", 0.5, 0.5, 0.5]], "relaxed_in": "r²SCAN", "before_relaxation": {"source": "a calculated one from the Alexandria database", "space_group": "Pm-3m", "cell": {"a": 4.207}, "sites": [["Ti", "3c", 0, 0.5, 0.5], ["Ag", "1a", 0, 0, 0], ["C", "1b", 0.5, 0.5, 0.5]]}}, "values": {"formation_energy_eV_per_atom": -0.441, "energy_above_hull_meV_per_atom": 35, "cohesive_energy_eV_per_atom": 5.35, "band_gap_eV": 0.0, "states_at_fermi_level_per_eV_per_atom": 0.45, "unenhanced_sommerfeld_coefficient_mJ_per_K2_per_mol_of_atoms": 1.06, "density_g_per_cm3": 5.97, "volume_Å3_per_atom": 14.67, "magnetic_order": "none", "dimensions_of_bonding": 3, "is_polar": false, "nearest_neighbours_Å": {"Ti–C": 2.09, "Ti–Ag": 2.96}, "neighbours": {"Ti": "2 C at 2.09 Å (180° apart), 8 Ti at 2.96 Å and 4 Ag at 2.96 Å", "Ag": "12 Ti at 2.96 Å [cuboctahedron]", "C": "6 Ti at 2.09 Å [CTi₆ octahedron]"}, "lowest_mixture_of_other_formulas": [{"formula": "Ti3C2", "space_group": "Fddd", "share_of_atoms": 0.5, "formation_energy_eV_per_atom": -0.903, "structure_is_from": "Alexandria"}, {"formula": "Ti2Ag", "space_group": "I4/mmm", "share_of_atoms": 0.3, "formation_energy_eV_per_atom": -0.043, "structure_is_from": "the Materials Project"}, {"formula": "TiAg", "space_group": "P4/nmm", "share_of_atoms": 0.2, "formation_energy_eV_per_atom": -0.054, "structure_is_from": "the Materials Project"}], "energy_above_that_mixture_meV_per_atom": 35}, "notes_on_the_results": {"notes": ["No lower state came from starting with parallel spins."]}, "run_times": {"relaxation_and_ground_state": ["The learned potential PET-MAD, first guess at the structure, which DFT may not use (5 atoms): 11 s on 4 vCPUs (Intel Xeon).", "r²SCAN single point, 5 runs (5 atoms): from 5 s to 7 s (both of those: 500 k-points, spin-polarised, light settings) on 4 vCPUs (AMD EPYC), summing to 29 s.", "r²SCAN relaxation (5 atoms, 500 k-points, 5 steps): 7 s on 4 vCPUs (AMD EPYC).", "r²SCAN single point with band energies (5 atoms, 686 k-points, bands at 118 k-points): 10 s on 4 vCPUs (AMD EPYC).", "Together these used 3.8 vCPU-minutes."]}}